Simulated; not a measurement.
{"film": "amorphous InGaZnO₄ of low density (4.75 g/cm³)", "defect": "an oxygen vacancy", "method": "Plane-wave PAW DFT in VASP 6.6.1, with the potentials In_d, Ga_d_GW, Zn, O and H, at 450 eV, in a periodic amorphous cell of about 72 metal atoms, made self-consistent at the one k-point (¼, ¼, ¼). Each run begins with a rough one in PBEsol, which in a charged cell gives a BRMIX warning, as it starts from neutral atoms. Every run is a single point at a structure that r²SCAN relaxed in our DFT code, in a cell that a learned potential had quenched. A defect's structure is a minimum from a search about one site. It needn't be the lowest there, nor its charge the stable one. The cell has one defect for about 100 O, and a uniform background cancels any charge. Its O are matched to the perfect film's by the least movement, which also names any vacant site, and a distance from the defect is from the nearest of that site and its H. r²SCAN and LAK are meta-GGAs, and HSE06 is a screened hybrid. A hyperfine coupling, as ESR or ENDOR sees it, is between the cell's one unpaired electron and a nucleus, with the atoms at rest, scalar relativity and no spin–orbit coupling. It has an isotropic (Fermi contact) part and a dipolar one, and its principal values include both. The core's polarisation is included for O, and left out for the metals. The nuclear g-factors are 5.586 for ¹H, −0.758 for ¹⁷O, 1.231 for ¹¹⁵In, 1.344 for ⁶⁹Ga and 0.350 for ⁶⁷Zn, from PySCF's table. An atom's spin is that within its own sphere, so the atoms' spins add up to less than one, and H's small sphere holds only about 37% of a neutral H atom's. The spread is the share of the atoms over which the spin lies, by the participation ratio of their spins' sizes. The pattern's standard deviation is that in field of all the ESR lines together, resolved splittings included, from the couplings of all the cell's In, Ga and H, taken as those isotopes, over all directions, at a g of 2 and in a much greater field. It isn't one line's width, and where one nucleus gives most of it, ESR may see separate lines. In, Ga and Zn count as bonded to O within 2.65, 2.35 and 2.5 Å, and to H within 2.45, 2.2 and 2.25, and H to O within 1.3.", "film's_making": "The film is modelled by 8 cubic, periodic and stoichiometric cells of 168 atoms, with no surface and no hydrogen of their own. A learned potential cooled each from a melt, at 10 K/ps from 1,900 to 700 K, in a swollen box that it then released, which left it less dense, with wider voids. r²SCAN relaxed the cells to zero pressure, though a cube keeps a shear stress of about 1 GPa, and aged them: it put a vacancy (neutral, and +2) or a proton at each O, or a hydride beside each metal atom, relaxed, undid that and relaxed again, and kept any form that was over 0.04 eV lower with no O–O or metal–metal bond. A wider search can still find lower ones. A sputtered or ALD film isn't made so, and its structure may differ.", "known_errors": "Such a form is almost never the stable one, and many sites have none. Of about 2,100, 99% lay over the mean of the two neighbouring charges in HSE06, and a neutral H atom by 1.7 to 3.2 eV. In eight small radicals in r²SCAN, each element's largest principal values were on average within 3% of those of PySCF with all electrons. In another, whose spin lies in a p orbital of O, r²SCAN's isotropic part there was 50% too large, and HSE06's 4%. At a Zn with spin in its d shell, the core's term that is left out can exceed the isotropic coupling. In six defects' cells in r²SCAN, four k-points moved the largest isotropic coupling by at most 3%, though in three the gap closed, so a larger cell, which wasn't tried, might not hold the electron so. LAK's and HSE06's values are at r²SCAN's structure, and would differ at their own. No second code has repeated a film.", "lab_check": "Against the largest principal values at ten nuclei, of interstitial Zn in ZnSe, H in CaF₂, muonium in MgO and the radicals ZnH, GaO and InO, HSE06's median miss was 5%, with eight within 30%, which passes our bars of 15% and three quarters. r²SCAN's was 5%, and LAK's 6%. But the only Ga and In among them, in GaO and InO, were 46 and 68% too small in HSE06, 30 and 44% in r²SCAN, and 10 and 12% in LAK. We found no measured coupling of a vacancy, or in a film.", "series": "Hyperfine couplings: oxygen vacancies in amorphous InGaZnO₄ of low density (4.75 g/cm³)", "cell": {"name": "cell 7, site 149", "atoms_with_no_defect": "In24 Ga24 Zn24 O96", "side_Å": 13.74, "film's_density_g/cm³": 4.75}, "charge": "+1", "metals_about_the_vacant_site_in_the_perfect_film": "InGaZn", "atoms_within_4_Å_of_the_defect_or_described_below,_by_their_numbers_in_this_cell,_xyz_in_Å": "the vacant site: 0.00 0.00 0.00; In 15: -0.31 -1.36 -1.18; Zn 57: -0.43 -0.72 1.85; O 88: 1.74 1.81 0.17; O 121: 0.02 1.00 2.43; Ga 28: 0.38 2.69 -0.46; O 155: 0.26 -0.53 -2.98; O 117: -2.35 -1.14 2.06; O 128: 0.03 -3.37 -0.59; O 98: 0.05 2.66 -2.22; O 160: 0.24 -2.37 2.62; In 19: 1.88 2.05 2.30; O 104: -1.88 -1.91 -2.49; O 142: -1.01 3.64 0.10; Zn 69: 0.56 -3.81 1.24; Zn 66: 0.25 -4.54 -2.23", "electrons": "one more than O²⁻, OH⁻, H⁻ and H₂ need", "spin's_spread": {"r²SCAN": 0.032, "LAK": 0.033, "HSE06": 0.028}, "atom_with_the_most_spin_in_its_sphere": {"r²SCAN": "In 15", "LAK": "In 15", "HSE06": "In 15"}, "nuclei,_which_are_any_H_and_the_atoms_with_the_most_spin_or_contact_density": [{"nucleus": "¹¹⁵In of atom 15", "neighbours": "O at 2.06, 2.12 and 2.12 Å; nearest metal Zn at 3.10 Å", "from_the_defect_Å": 1.82, "in_the_perfect_film": "O at 2.02, 2.03, 2.07 and 2.09 Å; nearest metal Ga at 3.07 Å", "moved_from_there_Å": 0.24, "spin_in_s,_p_and_d": {"r²SCAN": "0.130 0.105 0.002", "LAK": "0.137 0.108 -0.003", "HSE06": "0.153 0.105 0.005"}, "isotropic_coupling_MHz": {"r²SCAN": 3997, "LAK": 4119, "HSE06": 4277}, "principal_values_MHz": {"r²SCAN": [3889, 3891, 4209], "LAK": [4007, 4012, 4337], "HSE06": [4160, 4166, 4505]}}, {"nucleus": "¹⁷O of atom 128", "neighbours_(and_how_many_O_each_metal_has)": "Zn at 1.96 Å (4 O), Zn at 2.02 Å (4 O), In at 2.12 Å (3 O), Zn at 2.13 Å (4 O)", "from_the_defect_Å": 3.42, "in_the_perfect_film": "Zn at 1.98 Å (4 O), Zn at 2.04 Å (4 O), In at 2.07 Å (4 O), Zn at 2.15 Å (4 O)", "moved_from_there_Å": 0.04, "spin_in_s,_p_and_d": {"r²SCAN": "0.006 0.098 0.000", "LAK": "0.007 0.099 0.000", "HSE06": "0.007 0.097 0.000"}, "isotropic_coupling_MHz": {"r²SCAN": -54.3, "LAK": -58.6, "HSE06": -55.7}, "principal_values_MHz": {"r²SCAN": [-35.2, -35.4, -92.2], "LAK": [-40.7, -41.4, -93.7], "HSE06": [-36.4, -36.8, -93.8]}}, {"nucleus": "¹⁷O of atom 155", "neighbours_(and_how_many_O_each_metal_has)": "In at 2.06 Å (3 O), Ga at 2.12 Å (5 O), In at 2.15 Å (6 O), In at 2.34 Å (5 O)", "from_the_defect_Å": 3.04, "in_the_perfect_film": "In at 2.03 Å (4 O), Ga at 2.06 Å (5 O), In at 2.10 Å (6 O), In at 2.31 Å (5 O)", "moved_from_there_Å": 0.18, "spin_in_s,_p_and_d": {"r²SCAN": "0.004 0.066 0.000", "LAK": "0.004 0.069 0.000", "HSE06": "0.004 0.065 0.000"}, "isotropic_coupling_MHz": {"r²SCAN": -31.2, "LAK": -34.9, "HSE06": -31.0}, "principal_values_MHz": {"r²SCAN": [-17.9, -18.2, -57.5], "LAK": [-22.1, -22.5, -60.2], "HSE06": [-17.8, -18.1, -57.1]}}, {"nucleus": "⁶⁷Zn of atom 57", "neighbours": "O at 1.87, 1.95 and 1.97 Å; nearest metal In at 2.98 Å", "from_the_defect_Å": 2.03, "in_the_perfect_film": "O at 1.92, 1.96, 1.99 and 2.04 Å; nearest metal In at 3.04 Å", "moved_from_there_Å": 0.14, "spin_in_s,_p_and_d": {"r²SCAN": "0.008 0.024 0.016", "LAK": "0.005 0.023 0.018", "HSE06": "0.009 0.025 0.012"}, "isotropic_coupling_MHz": {"r²SCAN": 31.2, "LAK": 21.1, "HSE06": 36.6}, "principal_values_MHz": {"r²SCAN": [23.7, 26.4, 43.6], "LAK": [13.0, 16.0, 34.3], "HSE06": [29.6, 31.7, 48.5]}}, {"nucleus": "⁶⁷Zn of atom 66", "neighbours": "O at 1.98, 2.00, 2.02 and 2.02 Å; nearest metal Zn at 2.78 Å", "from_the_defect_Å": 5.06, "in_the_perfect_film": "O at 1.96, 2.00, 2.02 and 2.04 Å; nearest metal Zn at 2.77 Å", "moved_from_there_Å": 0.01, "spin_in_s,_p_and_d": {"r²SCAN": "0.001 0.002 0.004", "LAK": "0.001 0.002 0.004", "HSE06": "0.001 0.002 0.003"}, "isotropic_coupling_MHz": {"r²SCAN": 3.9, "LAK": 3.7, "HSE06": 3.6}, "principal_values_MHz": {"r²SCAN": [2.9, 3.2, 5.7], "LAK": [2.7, 3.0, 5.4], "HSE06": [2.8, 3.0, 5.0]}}, {"nucleus": "⁶⁷Zn of atom 69", "neighbours": "O at 1.96, 1.97, 2.02 and 2.11 Å; nearest metal Zn at 2.99 Å", "from_the_defect_Å": 4.05, "in_the_perfect_film": "O at 1.98, 1.98, 2.02 and 2.10 Å; nearest metal Zn at 3.00 Å", "moved_from_there_Å": 0.03, "spin_in_s,_p_and_d": {"r²SCAN": "-0.001 -0.001 0.001", "LAK": "-0.002 -0.001 0.001", "HSE06": "-0.001 -0.001 0.000"}, "isotropic_coupling_MHz": {"r²SCAN": -5.6, "LAK": -6.3, "HSE06": -4.7}, "principal_values_MHz": {"r²SCAN": [-5.3, -5.5, -5.9], "LAK": [-6.1, -6.3, -6.6], "HSE06": [-4.5, -4.7, -4.9]}}], "ESR_pattern's_standard_deviation_mT": {"whole": {"r²SCAN": 410.4, "LAK": 422.9, "HSE06": 439.2}, "without_the_nucleus_that_adds_most": {"r²SCAN": 2.3, "LAK": 2.2, "HSE06": 2.1}}, "run_times": ["r²SCAN single point with spin, and hyperfine couplings, in VASP (167 atoms): 2,369 s on 16 vCPUs (AMD EPYC).", "LAK single point with spin, and hyperfine couplings, in VASP (167 atoms): 2,543 s on 16 vCPUs (AMD EPYC).", "HSE06 single point with spin, and hyperfine couplings, in VASP (167 atoms): 3,958 s on 32 vCPUs (Intel Xeon)."]}